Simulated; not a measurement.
{"formula": "AgIn(SO4)2", "space_group": "C2/m", "property": "point defect", "of": {"defect": "F on O's site", "site": ["O", "4i", 0.2747, 0, 0.1057]}, "method": {"name": "HSE06 supercell at one k-point, with the atoms held where r²SCAN left them after a search in PBEsol, and corrected for its size", "program": "VASP 6.6.1, with our DFT code for the band gap and the permittivities, and pydefect 0.10.1 for the correction"}, "notes": ["Only the nearest neighbours are listed, so longer bonds may be left out.", "The remaining notes are on the crystal's structure and ground state.", "r²SCAN puts Cu's and Ag's filled d levels too high, so such a compound's gap is typically 0.8 to 1.5 eV too narrow, and can close."], "caution": "Some of these results are doubtful; see the notes after them.", "values": {"host_band_gap_eV": 4.31, "stable_charges": null, "transition_levels": [{"charges": "+1/-1", "above_valence_band_eV": null, "below_conduction_band_eV": null}]}, "structure": {"cell": {"a": 8.226, "b": 5.336, "c": 7.407, "beta": 89.82}, "sites": [["Ag", "2a", 0, 0, 0], ["In", "2c", 0, 0, 0.5], ["S", "4i", 0.359, 0, 0.2761], ["O", "4i", 0.2519, 0, 0.4375], ["O", "4i", 0.2747, 0, 0.1057], ["O", "8j", 0.0336, 0.2733, 0.711]], "relaxed_in": "r²SCAN", "starting_structure": "a calculated one, made by putting other elements into a structure from the Materials Project or the Crystallography Open Database and relaxing it with the learned potential PET-OMat"}, "ground_state": {"method": "r²SCAN", "program": "our DFT code", "energy_above_hull_meV_per_atom": 4, "magnetic_order": "none"}, "notes_on_the_results": {"notes": ["Charges from +1 to −1 were calculated, in a supercell of 96 atoms whose images lie 11.1 Å apart. There, at one mean-value k-point, away from Γ, VASP relaxed 13 defect structures with PBEsol, and then, with r²SCAN, the best at each charge that the defect held. A relaxation stops, often at its first step in the second functional, once it is predicted to gain under 4 meV more in the first or 8 meV in the second, and that gain is counted. One that runs out of steps may have up to 50 meV left. The size correction (after Kumagai and Oba) uses a static permittivity of 5.7 to 12.8 by axis. Of three sites it is on the one that is lowest at a charge of +1, by 0.28 and 0.30 eV in PBEsol. Its other charges were started only there, and on another site its levels may differ.", "VASP then ran HSE06 on three of the defect's structures and on the perfect cell, with the atoms held. Those are the states that were stable in r²SCAN or might become so, and the hybrid hasn't tested any other charge. The valence-band top is the perfect cell's highest level, moved by r²SCAN's step from its k-point to the true top, and the gap of 4.3 eV is HSE06's by our DFT code.", "As the Fermi level rises through the gap, the defect's charge seems to go from +1 to −1. (+1/−1) isn't settled: at a charge of 0, its electron might trap itself in so polar a crystal, and no distortion that would trap it was calculated. Whatever that state's energy, the charges +1 and −1 cross 2.55 eV above the valence-band top and 1.76 eV below the conduction-band bottom, so the donor level is at least that deep. The charge of −1 may not be stable at all, since the state at a charge of 0 may lie lower.", "Counting from the valence-band top, the study from r²SCAN's energies, in the same gap, has (+1/−1) at 2.34 eV.", "At a charge of +1, it has 1 S at 1.56 Å, where O had 1 S at 1.44 Å. At a charge of −1, it has 3 Ag at 2.29 to 2.43 Å and 1 S at 2.58 Å, where O had 1 S at 1.44 Å and 1 Ag at 2.39 Å, and lies 1.3 Å off the site.", "At a charge of −1, HSE06 leaves a force of 0.8 eV/Å, net of any in the perfect cell, on an atom, so that state might gain up to some tenths of an eV by relaxing.", "These further numbers aren't settled. By HSE06's own states, at +1, 0 and −1, (+1/0) lies 0.12 eV inside the conduction band.", "HSE06 often makes so wide a gap too narrow, by a few tenths of an eV or, in the widest, by over 2 eV, so levels may lie further from one edge or both than is given, and one just inside the true gap may be missed."], "on_the_method": {"known_error": "Twenty donors' levels were 0.13 eV from measured ones on average, but the eight deeper than 0.1 eV were 0.3 off and the worst 1.2."}}, "run_times": {"this_property": ["Our DFT code, r²SCAN single point (12 atoms, 63 k-points): 12 s on 4 vCPUs (Intel Xeon).", "Our DFT code, HSE06 single point with band energies (12 atoms, 63 k-points, bands at 2 k-points): 64 s on 16 vCPUs (Intel Xeon).", "Our DFT code, r²SCAN single point with band energies (12 atoms, 147 k-points, bands at 4 k-points): 20 s on 4 vCPUs (Intel Xeon).", "Our DFT code, r²SCAN DFPT Γ-point phonons, permittivity and Born charges with their ground state (12 atoms, 63 k-points, further k-points of its own for the field's response): 27 s on 16 vCPUs (AMD EPYC).", "pydefect, finite-size charge corrections, 14 runs: 2 to 4 s each on 4 vCPUs (AMD EPYC), summing to 36 s.", "Its runs, timed or not, include those on the perfect crystal, and the semilocal search for the defect's structures."]}}